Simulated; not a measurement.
{"formula": "MoNi4Rh", "space_group": "C2/m", "property": "plasma frequency and Fermi velocity", "method": {"name": "r²SCAN", "program": "The DFT code and BoltzTraP2 26.3.1", "known_error": "In our tests on 28 metals, its plasma frequencies missed the measured ones by 13% in the median and were mostly too high, most of all in the magnets Fe and FeSn, at 1.7 and 2.6 times the measured."}, "notes": ["BoltzTraP2 interpolated the bands from 2114 irreducible k-points. The sums over the Fermi surface are at 300 K, without spin–orbit coupling. The plasma frequency is Drude's, unscreened. All electrons are taken to have one mean free path λ, which isn't calculated. Correlations that make electrons heavier are left out.", "These are the figures of the magnetic order that is given, and can change much with that order."], "caution": "The crystal's structure or ground state is in some doubt; see the notes after the results.", "values": {"plasma_frequency_eV": 3.77, "rms_fermi_velocity_1e5_m_per_s": 2.65, "resistivity_times_mean_free_path_1e-16_ohm_m2": 10.0, "lowest_plasma_frequency_eV": 3.5, "highest_plasma_frequency_eV": 4.2, "resistivity_times_mean_free_path_along_best_axis_1e-16_ohm_m2": 8.27, "resistivity_times_mean_free_path_along_worst_axis_1e-16_ohm_m2": 11.4, "spin_polarisation_of_current_percent": 6}, "structure": {"cell": {"a": 4.446, "b": 7.623, "c": 4.439, "beta": 109.33}, "sites": [["Mo", "2a", 0, 0, 0], ["Ni", "4g", 0, 0.3318, 0], ["Ni", "4h", 0, 0.1676, 0.5], ["Rh", "2d", 0, 0.5, 0.5]], "relaxed_in": "r²SCAN", "starting_structure": "a calculated one from the Alexandria database"}, "ground_state": {"method": "r²SCAN", "program": "dft", "energy_above_hull_meV_per_atom": 86, "magnetic_order": "ferromagnetic"}, "notes_on_the_results": {"notes": ["The plasma frequency is 4.20 eV at 7° from the normal to the bc plane, 3.58 at 7° from c and 3.50 along b, with a root mean square of 3.77.", "The resistivity times λ is 8.27 × 10⁻¹⁶ Ω m² normal to the bc plane, 10.9 along c and 11.4 along b, with a harmonic mean of 10.0.", "The mean plasma frequency is 2.75 eV for the majority spin and 2.59 eV for the minority spin, which add in squares. In these sums the two spins have 0.46 and 0.46 states per eV and atom, with root-mean-square velocities of 2.73 and 2.57 × 10⁵ m/s. With one relaxation time, the current's spin polarisation is 6%, in favour of the majority spin.", "The remaining notes are on the crystal's structure and ground state.", "DFT often gives a metal weak moments that the real one lacks, so this one's may not be real."]}, "run_times": {"this_property": ["r²SCAN single point with band energies, 9 runs (6 atoms, 1,452 k-points, spin-polarised): from 23 s (bands at 452 k-points) to 44 s (bands at 320 k-points) on 16 vCPUs, summing to 5.0 min.", "BoltzTraP2, band interpolation and Boltzmann transport, 3 runs (6 atoms): from 6 s (13 bands, 286 irreducible k-points) to 25 s (13 bands, 2,114 irreducible k-points) on 4 vCPUs (AMD EPYC), summing to 39 s.", "Together these used 83 vCPU-minutes."]}}